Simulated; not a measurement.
{"material": "amorphous Ni₇₈P₁₄W₈", "nominal_atomic_percent": {"Ni": 78, "P": 14, "W": 8}, "how_its_cells_were_made": "The learned potential PET-MAD-S 1.6 cooled 6 melts of about 100 atoms (starting temperature 1700 to 2300 K) at 19 to 26 K/ps, with its pressure corrected to DFT's, to 45% of their starting temperature, and then to 300 K in a few ps. VASP, in r²SCAN at one k-point, with collinear spin from a ferromagnetic start, then relaxed each glass's atoms and volume at 0 K. So fast a quench leaves more disorder than a real glass has, and the composition may really crystallise or unmix.", "cell": "Number 1 of 6. One cell's values scatter about the glass's.", "atoms_in_the_cell": {"Ni": 78, "P": 14, "W": 8}, "structure": {"method": "A learned potential's quench, relaxed in r²SCAN by VASP.", "cubic_cell_side_angstrom": 10.353, "positions_angstrom": {"Ni": [[2.16, 2.03, 8.48], [1.07, 9.6, 1.48], [5.93, 2.05, 9.96], [1.05, 5.97, 5.79], [0.25, 7.95, 8.83], [9.24, 1.06, 4.34], [6.15, 3.64, 4.5], [0.61, 5.96, 0.46], [2.66, 0.64, 2.84], [7.83, 5.13, 5.6], [9.66, 3.93, 0.81], [5.42, 9.74, 5.73], [8.02, 8.68, 1.14], [4.37, 1.0, 1.29], [10.19, 5.46, 2.73], [3.34, 6.64, 4.67], [8.26, 7.61, 9.33], [4.24, 8.2, 8.58], [5.85, 5.9, 4.61], [3.45, 9.04, 1.61], [9.72, 4.36, 6.83], [1.39, 2.51, 3.75], [2.22, 4.18, 7.47], [9.73, 8.09, 2.76], [8.32, 2.53, 2.42], [4.53, 5.53, 8.29], [4.44, 6.94, 0.26], [4.06, 2.39, 3.97], [2.18, 7.85, 10.33], [0.87, 8.32, 6.52], [4.33, 4.69, 3.22], [9.14, 0.25, 1.97], [6.09, 4.17, 6.85], [5.3, 1.92, 5.99], [9.01, 1.14, 8.1], [4.68, 4.21, 0.27], [7.47, 7.16, 3.18], [8.79, 5.25, 9.12], [3.14, 2.98, 1.82], [0.69, 5.62, 8.46], [6.42, 8.92, 7.79], [0.99, 0.08, 7.82], [7.84, 4.72, 3.12], [4.4, 2.97, 8.07], [1.32, 0.16, 5.09], [5.96, 5.75, 1.91], [3.23, 8.98, 6.39], [7.28, 7.82, 5.64], [5.02, 9.99, 9.95], [8.84, 9.08, 7.53], [2.79, 2.13, 6.13], [7.63, 0.08, 5.94], [6.94, 6.29, 7.63], [9.4, 8.88, 5.01], [7.39, 10.23, 9.63], [2.53, 0.09, 9.96], [0.83, 1.89, 1.3], [7.88, 3.16, 8.41], [6.52, 1.12, 7.81], [1.98, 3.86, 10.13], [8.63, 1.82, 0.1], [2.86, 8.88, 3.98], [0.31, 2.17, 6.5], [5.01, 0.05, 3.33], [5.29, 8.08, 4.02], [5.75, 8.58, 1.71], [2.02, 4.86, 3.75], [1.74, 7.26, 2.47], [2.89, 5.47, 1.41], [2.71, 6.71, 7.31], [6.53, 6.03, 9.95], [10.27, 3.26, 8.89], [9.31, 6.5, 4.57], [9.67, 9.87, 9.97], [7.29, 3.94, 0.58], [9.58, 3.67, 4.48], [6.79, 0.61, 1.56], [6.83, 1.45, 4.02]], "P": [[0.93, 7.71, 4.41], [3.62, 2.23, 10.07], [1.26, 3.83, 5.52], [10.19, 7.98, 0.64], [6.26, 8.22, 9.94], [0.55, 0.62, 3.07], [6.12, 4.13, 9.0], [9.8, 0.21, 6.29], [2.2, 8.79, 8.35], [1.19, 4.01, 1.91], [0.41, 1.31, 9.61], [3.6, 0.42, 5.01], [4.06, 7.04, 2.5], [2.7, 5.83, 9.48]], "W": [[7.4, 9.5, 3.54], [3.95, 4.41, 5.69], [4.14, 0.47, 7.83], [9.25, 6.74, 7.06], [8.45, 6.14, 1.14], [7.92, 2.59, 6.02], [5.03, 7.21, 6.43], [5.81, 2.86, 2.2]]}}, "density": {"method": "The volume that VASP's r²SCAN gave after the learned potential's quench.", "known_error": "Against 31 measured amorphous metals it was 3% high on average, and its root-mean-square error in a change was 9%.", "g_per_cm3": 9.7}}